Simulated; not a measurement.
{"material": "amorphous SiO₂/largely crystalline HfO₂ with an oxide layer of 75% Ga and 25% C", "family": "dipole layers between amorphous silica and largely crystalline hafnia", "design": {"dopant": "C", "codopant": "Ga", "share": 75}, "added_cations_1e14_per_cm2": {"C": 1.81, "Ga": 5.44}, "method": "Learned potentials made this structure. NEP89 quenched the two films, and PET-MAD relaxed them, and then, with every mass set to 25 u, melted the middle of the stack at 5000 K, held it at 3200 K for 4.5 ps, cooled it to 1400 K in 9 ps and then to 100 K, and relaxed it. r²SCAN at 500 eV (PAW, Γ point, dipole correction) then relaxed it for up to 12 steps, towards 0.12 eV/Å. Atoms tagged 0 stayed where the potentials put them, and those tagged 2 moved as one body. The undoped stacks' and crystalline oxides' values were calculated beforehand in the DFT code, with the same PAW files. A threshold shift is the vacuum step of a blank, which is the same stack with a layer of HfO₂, less this stack's. In trials with C alone, no chain of bonds joined the silica to the hafnia in 12 of 16 cells. The shift of such a cell is that of two separate faces with the oxide between them, and not of a bonded gate stack. About half of the carbon was free CO₂.", "check_against_measurements": "This method missed its check: for six elements, differences between mean shifts were 0.32 V off, where 0.25 was allowed and predicting no change gives 0.44. That supports a large change's direction, and not its size. The other quantities are unchecked. No measured shift was compared for C. No measured shift was compared for Ga.", "limits": "There is no silicon channel, gate metal or fixed charge, and the layer was put at the interface by hand. The potentials have no explicit long-range electrostatics. PET-MAD's energies favour large dipoles more than r²SCAN's do, so it probably exaggerates differences between layers. The slab's free faces can set its gap. The melt's height is fixed by an assumed volume for each oxide, which the added thickness mostly repeats.", "note": "This is one small glass. Its step scatters from glass to glass by 0.6 to 1.2 V, depending on the layer, so only the mean of many is a prediction. A state's shares are as the DFT code divides it among the atoms, and another division would give other shares.", "zero_of_the_shifts": "The blank only adds HfO₂ to HfO₂, which should shift nothing, yet its vacuum step lies 0.26 ± 0.05 V from that of the stack with no layer, for an unknown cause. So the zero of these shifts is unsure by about that much, and those from the blank were mostly more negative than the measured ones.", "threshold_shift_of_all_cells_V": {"mean": 0.051, "standard_error": 0.082, "cells": 126, "mean_from_the_stack_with_no_layer": 0.314}, "r2SCAN": {"vacuum_step_hafnia_less_silica_eV": -1.141, "slab_gap_eV": 3.88, "highest_filled_state_shares": {"O": 0.95, "Si": 0.0, "Hf": 0.03, "Ga": 0.02, "C": 0.0}, "lowest_empty_state_shares": {"O": 0.54, "Si": 0.03, "Hf": 0.13, "Ga": 0.28, "C": 0.01}, "threshold_shift_V": 0.594, "largest_force_left_eV_per_angstrom": 0.103, "dopants": {"C": {"effective_coordination_number": 2.99, "oxygen_bond_angstrom": 1.282, "share_of_its_oxygens_on_Si": 0.0, "share_of_its_oxygens_on_Hf": 0.5}, "Ga": {"effective_coordination_number": 3.98, "oxygen_bond_angstrom": 1.859, "share_of_its_oxygens_on_Si": 0.2, "share_of_its_oxygens_on_Hf": 0.65}}, "Si_O_Si_bridges": 45, "oxygens_on_one_Si": 6, "O_O_bonds": 0}, "structure_from_the_learned_potentials": {"cell_angstrom": [10.5, 10.5, 29.0], "elements": "O O Si Si O O O O O Si O O O Si Si Si O O Si O Si O O Si O Si O Si O O O O O O O Si Si O Si O Si Si Si O O O Si Si O Si O O O O Si O O Si O O O O O O Si O O O O O Si O Hf O O O O Hf Hf Hf O O O O O Hf O Hf O Hf O O O O Hf Hf O O Hf O O O Hf Hf Hf O O O O Hf O O Hf O O Hf Hf O O O O O O O O Hf O Hf O O O O Hf O O O Hf Hf O Hf O O Hf O O Ga O O O Ga Ga O O O C O O Ga O O O O Ga Ga C", "tags": "010111000101001111101011001110110110000000100001010000011011101101010011221212221111212121112222121211121222112221121122122111121112122122211212111111111111111111111", "positions_angstrom": [[4.548, 9.423, 6.253], [9.9, 3.557, 9.225], [1.286, 8.733, 8.862], [2.467, 1.605, 9.181], [9.082, 0.503, 14.279], [3.309, 0.291, 9.712], [8.358, 1.677, 8.423], [8.595, 7.397, 7.717], [8.01, 4.345, 7.528], [4.41, 6.09, 10.255], [7.079, 8.586, 5.764], [10.032, 0.711, 11.537], [4.397, 6.359, 8.64], [4.321, 5.8, 7.144], [4.626, 8.327, 12.079], [3.257, 0.245, 12.946], [8.703, 8.293, 10.149], [6.411, 4.766, 13.158], [9.927, 4.498, 10.527], [0.946, 1.65, 8.405], [9.369, 7.195, 9.149], [2.76, 8.645, 8.175], [5.974, 1.091, 9.73], [2.183, 2.748, 14.058], [8.089, 6.135, 5.537], [7.242, 4.876, 6.184], [5.209, 9.287, 10.899], [4.761, 0.31, 10.483], [3.924, 9.251, 13.213], [6.336, 0.711, 5.281], [3.749, 7.252, 11.223], [3.598, 4.739, 10.559], [6.229, 2.314, 7.321], [5.649, 7.37, 13.092], [2.679, 3.681, 12.792], [0.662, 1.818, 6.794], [0.393, 9.435, 6.187], [3.767, 2.085, 8.255], [6.037, 2.273, 5.723], [2.039, 2.406, 6.219], [8.977, 3.139, 7.992], [6.831, 1.205, 8.321], [0.485, 9.919, 11.652], [0.237, 0.528, 5.888], [6.647, 10.227, 7.7], [4.456, 2.57, 5.582], [3.451, 2.866, 6.838], [8.628, 8.257, 11.778], [1.895, 8.942, 5.746], [2.346, 3.961, 11.226], [9.952, 2.892, 6.71], [6.951, 3.549, 5.212], [3.434, 4.455, 7.12], [9.718, 8.455, 5.594], [8.378, 7.651, 6.129], [4.316, 0.966, 11.919], [2.213, 2.537, 10.466], [3.227, 8.516, 6.601], [10.144, 8.651, 12.269], [0.974, 4.79, 10.979], [1.761, 10.356, 12.53], [3.613, 6.975, 6.273], [2.603, 3.431, 15.471], [5.945, 6.015, 10.844], [6.135, 9.835, 6.203], [9.158, 5.812, 9.962], [0.512, 7.299, 9.039], [8.084, 6.781, 12.311], [0.296, 9.447, 7.8], [5.799, 5.492, 6.577], [6.608, 6.11, 12.334], [1.154, 9.505, 10.242], [1.47, 0.219, 22.259], [5.305, 8.973, 21.78], [9.434, 0.423, 19.33], [0.102, 0.223, 23.732], [0.786, 7.173, 20.113], [9.307, 1.969, 23.359], [1.47, 7.219, 22.258], [9.307, 8.967, 23.362], [4.095, 10.41, 16.539], [3.919, 7.405, 19.598], [1.268, 0.241, 20.234], [8.718, 5.768, 18.644], [5.35, 7.222, 23.738], [7.423, 7.24, 18.086], [8.162, 0.219, 23.787], [4.925, 5.735, 19.712], [2.582, 1.969, 21.975], [10.478, 5.381, 19.567], [1.496, 2.025, 18.211], [4.033, 2.505, 17.594], [0.103, 7.222, 23.732], [8.162, 3.72, 23.786], [4.054, 8.968, 23.363], [6.719, 7.219, 22.264], [7.851, 4.087, 16.438], [0.055, 5.475, 21.774], [9.481, 2.079, 12.832], [7.83, 1.969, 21.976], [1.022, 5.125, 17.961], [6.522, 2.033, 18.084], [7.609, 3.914, 18.515], [1.47, 3.719, 22.258], [2.362, 0.24, 17.493], [8.161, 7.218, 23.788], [5.35, 0.221, 23.736], [7.831, 5.47, 21.975], [1.614, 9.108, 18.234], [5.936, 0.504, 16.538], [7.833, 8.968, 21.976], [5.351, 3.721, 23.738], [4.054, 5.468, 23.364], [4.937, 5.004, 15.625], [1.293, 3.762, 20.129], [4.055, 1.968, 23.365], [5.088, 2.081, 19.531], [6.455, 7.313, 20.059], [0.056, 8.973, 21.775], [5.304, 5.474, 21.78], [4.492, 7.136, 16.082], [0.102, 3.72, 23.73], [2.91, 3.72, 23.786], [6.233, 5.477, 18.215], [3.087, 1.357, 14.1], [0.144, 1.926, 19.719], [3.918, 3.909, 19.695], [6.719, 0.218, 22.264], [6.554, 0.186, 20.122], [7.29, 7.32, 16.125], [6.46, 3.671, 20.154], [2.91, 0.219, 23.786], [0.217, 9.057, 19.581], [0.055, 1.974, 21.773], [2.583, 8.969, 21.972], [4.015, 0.328, 19.299], [9.306, 5.469, 23.36], [6.718, 3.72, 22.264], [5.304, 1.974, 21.78], [2.44, 3.814, 18.269], [6.204, 9.205, 18.021], [2.909, 7.219, 23.785], [4.992, 9.082, 19.697], [2.582, 5.469, 21.974], [9.454, 2.553, 16.464], [7.848, 10.223, 18.748], [8.038, 0.178, 16.892], [7.55, 9.301, 12.312], [9.206, 3.732, 11.744], [5.957, 7.897, 15.08], [9.633, 0.638, 16.018], [0.852, 0.272, 16.248], [8.524, 3.249, 14.54], [5.768, 2.256, 15.213], [8.633, 3.293, 15.839], [3.682, 5.511, 17.398], [7.286, 1.715, 12.823], [4.371, 3.234, 15.94], [9.286, 3.442, 19.474], [0.628, 2.477, 13.834], [8.846, 8.538, 18.775], [6.249, 9.776, 14.871], [6.717, 3.132, 13.832], [7.436, 0.005, 13.609], [4.366, 5.884, 16.374]]}, "structure_after_r2SCAN": {"cell_angstrom": [10.5, 10.5, 29.0], "elements": "O O Si Si O O O O O Si O O O Si Si Si O O Si O Si O O Si O Si O Si O O O O O O O Si Si O Si O Si Si Si O O O Si Si O Si O O O O Si O O Si O O O O O O Si O O O O O Si O Hf O O O O Hf Hf Hf O O O O O Hf O Hf O Hf O O O O Hf Hf O O Hf O O O Hf Hf Hf O O O O Hf O O Hf O O Hf Hf O O O O O O O O Hf O Hf O O O O Hf O O O Hf Hf O Hf O O Hf O O Ga O O O Ga Ga O O O C O O Ga O O O O Ga Ga C", "tags": "010111000101001111101011001110110110000000100001010000011011101101010011221212221111212121112222121211121222112221121122122111121112122122211212111111111111111111111", "positions_angstrom": [[4.548, 9.423, 6.253], [9.896, 3.603, 9.212], [1.286, 8.733, 8.862], [2.456, 1.645, 9.18], [9.094, 0.756, 14.209], [3.28, 0.339, 9.738], [8.358, 1.677, 8.423], [8.595, 7.397, 7.717], [8.01, 4.345, 7.528], [4.412, 6.185, 10.249], [7.079, 8.586, 5.764], [10.05, 0.864, 11.443], [4.397, 6.359, 8.64], [4.321, 5.8, 7.144], [4.552, 8.446, 12.033], [3.242, 0.4, 12.918], [8.737, 8.406, 10.119], [6.357, 5.02, 13.093], [9.93, 4.595, 10.476], [0.946, 1.65, 8.405], [9.364, 7.26, 9.147], [2.76, 8.645, 8.175], [5.971, 1.146, 9.72], [2.188, 2.93, 13.986], [8.089, 6.135, 5.537], [7.242, 4.876, 6.184], [5.179, 9.37, 10.862], [4.748, 0.395, 10.473], [3.861, 9.376, 13.172], [6.336, 0.711, 5.281], [3.698, 7.336, 11.2], [3.642, 4.811, 10.533], [6.229, 2.314, 7.321], [5.647, 7.603, 13.024], [2.705, 3.814, 12.708], [0.662, 1.818, 6.794], [0.393, 9.435, 6.187], [3.767, 2.085, 8.255], [6.037, 2.273, 5.723], [2.039, 2.406, 6.219], [8.977, 3.139, 7.992], [6.831, 1.205, 8.321], [0.488, 10.062, 11.598], [0.237, 0.528, 5.888], [6.647, 10.227, 7.7], [4.456, 2.57, 5.582], [3.451, 2.866, 6.838], [8.638, 8.449, 11.748], [1.895, 8.942, 5.746], [2.358, 4.061, 11.156], [9.952, 2.892, 6.71], [6.951, 3.549, 5.212], [3.434, 4.455, 7.12], [9.718, 8.455, 5.594], [8.378, 7.651, 6.129], [4.339, 1.077, 11.901], [2.21, 2.627, 10.423], [3.227, 8.516, 6.601], [10.143, 8.827, 12.26], [0.987, 4.884, 10.892], [1.754, 10.534, 12.463], [3.613, 6.975, 6.273], [2.6, 3.725, 15.328], [5.955, 6.23, 10.797], [6.135, 9.835, 6.203], [9.118, 5.885, 9.943], [0.512, 7.299, 9.039], [8.088, 6.99, 12.293], [0.296, 9.447, 7.8], [5.799, 5.492, 6.577], [6.608, 6.351, 12.287], [1.153, 9.537, 10.224], [1.419, 0.999, 22.1], [5.254, 9.753, 21.62], [9.403, 1.176, 19.144], [0.051, 1.003, 23.572], [0.738, 7.929, 19.966], [9.256, 2.749, 23.2], [1.419, 7.999, 22.098], [9.256, 9.747, 23.202], [4.056, 11.092, 16.534], [3.894, 8.116, 19.441], [1.225, 1.02, 20.063], [8.69, 6.497, 18.45], [5.299, 8.002, 23.578], [7.402, 7.966, 17.946], [8.111, 0.999, 23.628], [4.913, 6.448, 19.557], [2.531, 2.749, 21.816], [10.44, 6.145, 19.393], [1.446, 2.784, 18.071], [4.002, 3.24, 17.541], [0.052, 8.002, 23.573], [8.111, 4.5, 23.627], [4.004, 9.748, 23.204], [6.668, 7.999, 22.105], [7.918, 4.657, 16.224], [0.004, 6.255, 21.615], [9.507, 2.243, 12.742], [7.779, 2.749, 21.816], [0.992, 5.861, 17.808], [6.505, 2.735, 17.926], [7.573, 4.648, 18.315], [1.419, 4.499, 22.099], [2.333, 0.962, 17.473], [8.11, 7.998, 23.629], [5.3, 1.001, 23.577], [7.78, 6.25, 21.815], [1.63, 9.797, 18.16], [5.924, 1.016, 16.375], [7.782, 9.748, 21.816], [5.3, 4.501, 23.579], [4.003, 6.248, 23.205], [4.829, 5.554, 15.468], [1.237, 4.53, 19.984], [4.004, 2.748, 23.205], [5.077, 2.815, 19.371], [6.423, 8.05, 19.908], [0.005, 9.753, 21.616], [5.253, 6.254, 21.621], [4.45, 7.7, 15.903], [0.051, 4.5, 23.571], [2.859, 4.5, 23.627], [6.2, 6.211, 18.025], [3.06, 1.527, 14.047], [0.078, 2.695, 19.553], [3.877, 4.661, 19.602], [6.668, 0.998, 22.105], [6.525, 0.928, 19.961], [7.299, 7.949, 15.98], [6.429, 4.448, 19.974], [2.859, 0.999, 23.627], [0.178, 9.808, 19.442], [0.004, 2.754, 21.614], [2.532, 9.749, 21.812], [3.97, 1.059, 19.241], [9.255, 6.249, 23.201], [6.668, 4.5, 22.105], [5.253, 2.754, 21.621], [2.402, 4.544, 18.179], [6.163, 9.879, 17.883], [2.858, 7.999, 23.626], [4.933, 9.798, 19.554], [2.531, 6.249, 21.814], [9.476, 3.08, 16.364], [7.812, 10.958, 18.623], [8.001, 0.789, 16.746], [7.574, 9.523, 12.257], [9.185, 3.906, 11.711], [5.923, 8.353, 14.926], [9.633, 1.173, 15.922], [0.859, 0.913, 16.186], [8.506, 3.544, 14.417], [5.71, 2.731, 15.098], [8.652, 3.772, 15.693], [3.631, 6.14, 17.257], [7.301, 1.957, 12.724], [4.355, 3.77, 15.825], [9.231, 4.204, 19.308], [0.631, 2.677, 13.739], [8.813, 9.275, 18.653], [6.142, 10.235, 14.733], [6.733, 3.396, 13.689], [7.446, 0.27, 13.516], [4.299, 6.458, 16.216]]}, "run_times": ["melt and quench of 2 cells with the learned potential PET-MAD, 64 runs (165 atoms): 2,053 to 5,381 s each on 4 vCPUs (AMD EPYC, Intel Xeon).", "r²SCAN relaxation, 126 runs (165 atoms): 139 to 1,157 s each on 16 vCPUs (AMD EPYC, Intel Xeon).", "HSE06 single point, 4 runs (165 atoms): 400 to 751 s each on 16 vCPUs (AMD EPYC, Intel Xeon)."]}